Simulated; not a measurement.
{"material": "Hf0.5Zr0.5O2 with Gd on 6.25% of the cation sites and compensating vacancies on 1.56% of the O sites, as a (001) film at +3% biaxial strain", "series": ["Hf0.5Zr0.5O2 with 2 X on cation sites and 1 anion vacancy, in a cell of 32 formula units, as a (001) film at +3% strain: the element X changes", "Hf0.5Zr0.5O2 with 2 Gd on cation sites and 1 anion vacancy, in a cell of 32 formula units, as a (001) film: the strain changes", "Fluorite oxides with 2 Gd on cation sites and 1 anion vacancy, in a cell of 32 formula units, as a (001) film at +3% strain: the host changes"], "method": "Plane-wave PAW DFT in our DFT code, with static nuclei, in a neutral periodic cell of 32 formula units, Hf15Zr15Gd2O63. Structures were searched with the learned potential PET-MAD, which also proposed the steps, and relaxed on r²SCAN+rVV10's forces at the k-point (¼, ¼, ¼). Values in r²SCAN, PBEsol and LDA are each relaxed again in that functional, on its own lattice, and HSE06's are single points on the r²SCAN+rVV10 structures. Energies, gaps and charges are taken on four k-points that include Γ, after a search for lower electronic states, which also tries spin in the main method, and in the others if the gap is narrow. A gap is between the last filled and the first empty level there, a defect's included. The smooth cutoff is centred at 570 eV, or 510 eV in HSE06. The film is a bulk cell with no surfaces, whose plane is held at this strain from the same composition's stress-free polar phase (positive is tensile). It can stretch and shear out of that plane. The polar phase's long axis is a, its polar and spacer layers alternate along b, and its polar axis is c. Space groups are those of the pure oxides. The starting state was tested for a plateau by relaxing its atoms further, towards 0.001 eV/Å, and then its cell if they moved, and any fall of over 0.5 meV per formula unit was kept. The reversed states and any minimum on a route weren't tested so. The cations are in one fixed quasi-random arrangement. The 4f shell of Gd is held in the core. Coordinations are Hoppe's effective ones, with their weighted bond lengths. The dopants' and vacancies' sites aren't searched again in the reversed state, so it can differ in energy. Uniform reversal is a climbing elastic band on which the rows of anions along c are held in step, as is the ions' net shift along a and b. The atoms are otherwise free. A barrier is its top over the starting state. That top wasn't tested for a second unstable direction, so a lower way may lie beside it. The polarisation is half the charge that a reversal moves along c, by Berry phases. Those phases, and the images' and the reversed state's energies, are at (¼, ¼, ¼). The steepest slope is the field along c at which the band's own path would run downhill throughout. Nothing is relaxed in a field, so it only estimates the intrinsic coercive field. Real films switch by nuclei and moving walls, at lower fields. The free path holds no atoms, and its barrier depends on the cell's size. It was searched with PET-MAD, on which its way between the saddles rests. The other methods have only the saddle that is highest in the main one.", "known_errors": ["The checks against measurements give mean differences, for r²SCAN+rVV10 unless another method is named. Our marks were set beforehand. A value's is in brackets, and changes between compositions or stresses have to be within 50% of their size, with 80% going the right way.", "The polarisation by the tetragonal route, against spontaneous ones inferred from Y-doped HfO2 films: 12% off on 3 values (mark 20%). This met our marks.", "That polarisation, against √3 times the remanent one of (111) HfO2 films with Ce, Y or Zr: 2.1 times as large on 5 values (mark 20%); the changes are 46% off; 2 of 2 go the right way. This missed our marks. A remanent value counts only the part of a film that is polar and switches.", "The steepest slope of a uniform reversal's energy against its polarisation, on the route where it's least, against the coercive fields along c of (111) HfO2 films with Ce, Y or Zr: 7.7 times as large on 5 values (mark 50%). This missed our marks. Films switch by nuclei and moving walls.", "Barriers have no measured values. Other dopants weren't checked, nor the effects of vacancies or strain.", "VASP's r²SCAN+rVV10 differs by 4% on 22 barriers (of 74 meV per formula unit on average).", "In undoped crystals, on 24 barriers (of 106 meV per formula unit on average), the differences from the RPA are 5% for r²SCAN+rVV10, 7% for r²SCAN, 5% for PBEsol, 9% for LDA and 12% for HSE06.", "The free path is searched twice, the second time harder, and the lower sound one is kept. ", "Our DFT code warns that the Berry phases' mesh is coarse, but 2×2×4 k-points changed 15 polarisations by 0.3% at most.", "Another quasi-random arrangement of the dopants changed 48 uniform barriers by 11% on average, and 37 meV per formula unit at most."], "doubts": ["Some of these results are doubtful; see the notes after them."], "starting_state": {"r²SCAN+rVV10": {"a_b_c_A": [5.427, 5.21, 5.012], "angles_deg": [89.7, 90.3, 90.0], "volume_per_cation_site_A3": 35.42, "by_element": {"Gd": {"coordination": 6.4, "bond_A": 2.32, "bader_charge_e": 2.21}, "Hf": {"coordination": 6.4, "bond_A": 2.142, "bader_charge_e": 2.73}, "Zr": {"coordination": 6.2, "bond_A": 2.15, "bader_charge_e": 2.69}, "O": {"coordination": 3.2, "bond_A": 2.153, "bader_charge_e": -1.36}}, "mean_anion_shifts_from_fluorite_A": {"tetragonal_along_a": 0.39, "polar_along_c": 0.231, "antipolar_along_c": 0.252}, "mean_stress_in_the_plane_GPa": 10.7}, "gap_eV": {"r²SCAN+rVV10": 3.76, "HSE06": 4.87}}, "uniform_reversal": {"by the tetragonal structure": {"motion": "The threefold oxygens go back through their fluorite sites, and the same layers end polar.", "barrier_meV_per_formula_unit": null, "polarisation_uC_per_cm2": {"r²SCAN+rVV10": 36.5, "PBEsol": 37.4, "LDA": 42.1}, "reversed_state's_energy_meV_per_formula_unit": {"r²SCAN+rVV10": 17.9, "PBEsol": 16.2, "LDA": 16.4}, "no_field": "The r²SCAN+rVV10 band left this route.", "r²SCAN+rVV10": {"tetragonal_minimum": "none, so the band may pass by other structures", "note": "A structure on the way lies below both polar states, so they're only metastable against it.", "anions'_mean_travel_against_the_cations_A": 0.451, "effective_charge_of_an_anion_over_that_travel_e": -1.82, "images": {"charge_switched_uC_per_cm2": [0.0, 6.2, 13.1, 20.7, 27.6, 33.1, 36.6, 39.2, 39.4, 39.7, 39.8, 39.7, 39.4, 38.8, 38.7, 38.8, 39.8, 43.6, 49.6, 56.6, 63.8, 69.2, 72.9], "energy_meV_per_formula_unit": [0.0, 3.7, 4.1, -6.8, -27.1, -48.7, -65.0, -65.9, -51.0, -27.5, -1.4, 19.4, 27.7, 18.5, -4.1, -30.7, -42.6, -22.9, 0.0, 15.4, 21.1, 20.5, 17.9], "largest_force_left_eV_per_A": 0.08}}, "top": {"r²SCAN+rVV10": {"a_b_c_A": [5.427, 5.21, 5.083], "angles_deg": [90.5, 96.7, 90.0], "volume_per_cation_site_A3": 35.67, "by_element": {"Gd": {"coordination": 6.3, "bond_A": 2.291, "bader_charge_e": 2.2}, "Hf": {"coordination": 5.7, "bond_A": 2.097, "bader_charge_e": 2.71}, "Zr": {"coordination": 5.9, "bond_A": 2.13, "bader_charge_e": 2.68}, "O": {"coordination": 3.0, "bond_A": 2.122, "bader_charge_e": -1.35}}, "mean_anion_shifts_from_fluorite_A": {"tetragonal_along_a": 0.372, "polar_along_c": -0.013, "antipolar_along_c": -0.016}, "mean_stress_in_the_plane_GPa": 5.7}, "gap_eV": {"r²SCAN+rVV10": 4.24, "HSE06": 5.37}}}, "with the layers changing roles": {"motion": "The spacer layers turn polar as the polar ones turn into spacers. Halfway is the Pbcn structure, or the tetragonal one where the antipolar shift vanishes.", "no_band_to_a_reversed_state": "In r²SCAN+rVV10 the reversed state relaxed to a structure nearer to the monoclinic phase. It ended 0.10 Å rms from the pure monoclinic phase, with 0 atoms over 0.7 Å from its sites, and 10% of the way to the tetragonal phase."}, "across the cation planes": {"motion": "The threefold oxygens go on through a plane of cations, by the Pbcm structure. That moves charge the opposite way to the other two routes.", "barrier_meV_per_formula_unit": {"r²SCAN+rVV10": 154.7, "PBEsol": 155.3, "LDA": 138.6, "HSE06": 196.2}, "polarisation_uC_per_cm2": {"r²SCAN+rVV10": 71.7, "PBEsol": 71.4, "LDA": 68.5}, "steepest_slope_as_a_field_there_and_back_MV_per_cm": {"r²SCAN+rVV10": [15.9, 15.0], "PBEsol": [15.8, 15.3], "LDA": [15.5, 14.5]}, "reversed_state's_energy_meV_per_formula_unit": {"r²SCAN+rVV10": 6.2, "PBEsol": 5.5, "LDA": 4.9}, "r²SCAN+rVV10": {"anions'_mean_travel_against_the_cations_A": 0.767, "effective_charge_of_an_anion_over_that_travel_e": -2.1, "images": {"charge_switched_uC_per_cm2": [0.0, 8.5, 19.5, 33.5, 51.7, 72.0, 91.9, 109.8, 124.2, 135.0, 143.5], "energy_meV_per_formula_unit": [0.0, 8.5, 42.0, 88.5, 134.2, 154.6, 135.6, 90.4, 43.0, 14.1, 6.2], "largest_force_left_eV_per_A": 0.08}}, "top": {"r²SCAN+rVV10": {"a_b_c_A": [5.427, 5.21, 4.834], "angles_deg": [90.5, 89.9, 90.0], "volume_per_cation_site_A3": 34.16, "by_element": {"Gd": {"coordination": 6.7, "bond_A": 2.348, "bader_charge_e": 2.2}, "Hf": {"coordination": 6.5, "bond_A": 2.153, "bader_charge_e": 2.72}, "Zr": {"coordination": 6.4, "bond_A": 2.169, "bader_charge_e": 2.67}, "O": {"coordination": 3.2, "bond_A": 2.159, "bader_charge_e": -1.35}}, "mean_anion_shifts_from_fluorite_A": {"tetragonal_along_a": 0.358, "polar_along_c": 0.595, "antipolar_along_c": 0.595}, "mean_stress_in_the_plane_GPa": 13.0}, "gap_eV": {"r²SCAN+rVV10": 3.42, "HSE06": 4.53}}}}, "lowest_free_path_found": {"search": "PET-MAD relaxed 8 paths, towards 2 reversed states. The one that was kept, by its r²SCAN+rVV10 top, began as the route by the tetragonal structure, taken as a moving front. It has 1 high summit in PET-MAD, of which r²SCAN+rVV10 refined 1.", "barrier_meV_per_formula_unit": {"r²SCAN+rVV10": 20.2, "PBEsol": 18.1, "LDA": 22.8}, "note": "Its rows of oxygen are in step at its top, as at a saddle of uniform reversal, though a single atom can lead the motion there. That top is lower than the bands above found.", "PET-MAD": {"deepest_well_on_the_way_under_both_polar_states_meV_per_formula_unit": 97}, "r²SCAN+rVV10": {"barrier_eV_per_cell": 0.65, "rows_of_oxygen_at_the_top": {"under a fifth of the way": 0, "on their way": 0, "over four fifths of the way": 8}}, "top": {"r²SCAN+rVV10": {"a_b_c_A": [5.427, 5.21, 5.032], "angles_deg": [90.7, 91.6, 90.0], "volume_per_cation_site_A3": 35.55, "by_element": {"Gd": {"coordination": 6.4, "bond_A": 2.295, "bader_charge_e": 2.21}, "Hf": {"coordination": 6.2, "bond_A": 2.127, "bader_charge_e": 2.73}, "Zr": {"coordination": 6.2, "bond_A": 2.148, "bader_charge_e": 2.69}, "O": {"coordination": 3.2, "bond_A": 2.145, "bader_charge_e": -1.36}}, "mean_anion_shifts_from_fluorite_A": {"tetragonal_along_a": 0.392, "polar_along_c": -0.195, "antipolar_along_c": -0.238}, "mean_stress_in_the_plane_GPa": 9.2}, "gap_eV": {"r²SCAN+rVV10": 3.8, "HSE06": 4.91}}}, "changes": {"from": "Hf0.5Zr0.5O2 with Gd on 6.25% of the cation sites and compensating vacancies on 1.56% of the O sites, as a (001) film at 0% biaxial strain", "the barrier to uniform reversal across the cation planes, in meV per formula unit": {"r²SCAN+rVV10": 9.4, "PBEsol": 7.7, "LDA": -6.7, "HSE06": 21.7, "methods_agree_on_the_sign": "no among these, but the polar phase isn't kept in r²SCAN"}, "the barrier on the lowest free path found, in meV per formula unit": {"r²SCAN+rVV10": -13.5, "PBEsol": -12.9, "LDA": -10.8, "methods_agree_on_the_sign": "yes among these, but the polar phase isn't kept in r²SCAN", "note": "The other case's record lists a doubt on this. The two paths lead to different reversed states, by different routes, which the methods can rank differently. The two paths differ in kind, as only one has its rows in step at its top."}, "the polarisation that reverses by the tetragonal structure, in μC/cm²": {"r²SCAN+rVV10": -12.0, "PBEsol": -11.6, "LDA": -8.7, "methods_agree_on_the_sign": "yes among these, but the polar phase isn't kept in r²SCAN"}, "the polarisation that reverses across the cation planes, in μC/cm²": {"r²SCAN+rVV10": 5.5, "PBEsol": 5.1, "LDA": 2.2, "methods_agree_on_the_sign": "yes among these, but the polar phase isn't kept in r²SCAN"}}, "r²SCAN+rVV10_structure_at_the_top_across_the_cation_planes": {"cell_A": [[10.854, 0.0, 0.0], [0.0, 10.419, 0.0], [0.012, -0.085, 9.667]], "fractional_positions": {"Gd": "0.0093 0.0042 0.9749; 0.2385 0.5102 0.2208", "Hf": "0.0161 0.0086 0.4740; 0.9804 0.2413 0.7228; 0.0182 0.5108 0.4712; 0.9866 0.7404 0.2221; 0.2628 0.2383 0.4904; 0.2660 0.7429 0.4782; 0.4930 0.2438 0.2274; 0.4901 0.2278 0.7185; 0.5144 0.5171 0.9874; 0.5149 0.5134 0.4657; 0.4866 0.7464 0.2308; 0.7344 0.0087 0.7199; 0.7619 0.2384 0.9728; 0.7702 0.2481 0.4762; 0.7646 0.7369 0.9715", "Zr": "0.9827 0.2441 0.2327; 0.0119 0.5092 0.9707; 0.9815 0.7370 0.7282; 0.2369 0.0142 0.2248; 0.2291 0.0010 0.7246; 0.2588 0.2349 0.9670; 0.2351 0.5067 0.7207; 0.2659 0.7425 0.9677; 0.5160 0.0085 0.9747; 0.5174 0.0069 0.4688; 0.4856 0.7415 0.7259; 0.7375 0.0122 0.2260; 0.7375 0.5126 0.2308; 0.7272 0.5047 0.7163; 0.7695 0.7440 0.4793", "O": "0.1333 0.1630 0.1032; 0.1290 0.1511 0.3516; 0.1203 0.1431 0.5995; 0.1245 0.1517 0.8419; 0.0470 0.4243 0.2325; 0.1915 0.4185 0.4693; 0.0583 0.4195 0.7220; 0.1875 0.4176 0.9724; 0.1235 0.6542 0.0974; 0.1240 0.6575 0.3531; 0.1266 0.6429 0.5999; 0.1253 0.6426 0.8482; 0.0599 0.9237 0.2265; 0.1949 0.9247 0.4856; 0.0563 0.9183 0.7244; 0.2083 0.9263 0.9633; 0.3766 0.1080 0.1014; 0.3714 0.1157 0.3484; 0.3799 0.1002 0.5974; 0.3796 0.1104 0.8492; 0.4253 0.3389 0.4233; 0.3113 0.3220 0.7037; 0.4152 0.3467 0.0453; 0.3841 0.6249 0.0984; 0.3840 0.6166 0.3516; 0.3755 0.6001 0.5975; 0.3753 0.5930 0.8507; 0.3127 0.8375 0.2355; 0.4446 0.8294 0.4799; 0.3045 0.8188 0.7232; 0.4470 0.8292 0.9606; 0.6236 0.1520 0.1006; 0.6284 0.1541 0.3505; 0.6265 0.1473 0.5968; 0.6212 0.1472 0.8499; 0.5593 0.4336 0.2329; 0.6906 0.4270 0.4785; 0.5519 0.4105 0.7127; 0.6794 0.4147 0.9743; 0.6258 0.6517 0.1002; 0.6291 0.6537 0.3506; 0.6229 0.6475 0.5987; 0.6216 0.6414 0.8493; 0.5567 0.9302 0.2291; 0.6952 0.9261 0.4754; 0.5578 0.9243 0.7205; 0.6951 0.9228 0.9738; 0.8651 0.1180 0.1045; 0.8782 0.1012 0.3523; 0.8767 0.0987 0.5985; 0.8614 0.1100 0.8447; 0.8049 0.3309 0.2481; 0.9469 0.3257 0.4783; 0.8038 0.3251 0.7070; 0.9343 0.3306 0.9660; 0.8717 0.5997 0.1003; 0.8788 0.6081 0.3509; 0.8767 0.6002 0.5989; 0.8670 0.5933 0.8471; 0.8121 0.8323 0.2244; 0.9437 0.8292 0.4823; 0.8038 0.8252 0.7248; 0.9426 0.8036 0.9678"}}, "notes_on_the_results": {"doubts": ["In r²SCAN, the polar phase relaxed to a structure nearer to the monoclinic phase. It ended 0.10 Å rms from the pure monoclinic phase, with 0 atoms over 0.7 Å from its sites, and 11% of the way to the tetragonal phase.", "The structure found as the top of the route by the tetragonal structure lies no higher than an end of its path in HSE06 (15.2 meV per formula unit), so it's no top there, and isn't given as a barrier.", "In r²SCAN+rVV10 the band by the tetragonal structure falls into another phase, and has its top between two forms of that, so its top (28.0 meV per formula unit) isn't counted as this route's barrier, and nor are the other methods'.", "In PET-MAD the free path passes through a structure 97 meV per formula unit below both polar states. The barrier that is given counts from the start, and the climb out of that structure is larger.", "The structure found as the free path's top lies no higher than an end of its path in HSE06 (16.1 meV per formula unit), so it's no top there, and isn't given as a barrier."]}, "run_times": ["tighter r²SCAN+rVV10 relaxations of the phases in our DFT code, 6 runs (95 atoms): 60 to 101 s each on 8 vCPUs (AMD EPYC, Intel Xeon).", "one route's r²SCAN+rVV10 relaxations and elastic bands in our DFT code, with starts and steps from PET-MAD, 3 runs (95 atoms): 549 to 2,540 s each on 8 vCPUs (AMD EPYC, Intel Xeon).", "a search for paths with PET-MAD, and its r²SCAN+rVV10 saddles in our DFT code, 2 runs (95 atoms): 1,194 to 1,210 s each on 16 vCPUs (AMD EPYC, Intel Xeon).", "r²SCAN+rVV10 single points in our DFT code, with a search for lower electronic states and Bader charges (95 atoms): 1,959 s on 8 vCPUs (Intel Xeon).", "the phases, bands and saddle relaxed again in r²SCAN, in our DFT code, with steps from PET-MAD (95 atoms): 465 s on 8 vCPUs (AMD EPYC).", "tighter r²SCAN relaxations of the phases in our DFT code (95 atoms): 214 s on 8 vCPUs (AMD EPYC).", "r²SCAN single points in our DFT code, with a search for lower electronic states (95 atoms): 413 s on 8 vCPUs (AMD EPYC 9755).", "the phases, bands and saddle relaxed again in PBEsol, in our DFT code, with steps from PET-MAD (95 atoms): 2,025 s on 8 vCPUs (AMD EPYC).", "tighter PBEsol relaxations of the phases in our DFT code (95 atoms): 317 s on 8 vCPUs (AMD EPYC).", "PBEsol single points in our DFT code, with a search for lower electronic states (95 atoms): 524 s on 8 vCPUs (AMD EPYC).", "the phases, bands and saddle relaxed again in LDA, in our DFT code, with steps from PET-MAD (95 atoms): 1,499 s on 8 vCPUs (Intel Xeon).", "tighter LDA relaxations of the phases in our DFT code (95 atoms): 411 s on 8 vCPUs (Intel Xeon).", "LDA single points in our DFT code, with a search for lower electronic states (95 atoms): 890 s on 8 vCPUs (Intel Xeon).", "HSE06 single points in our DFT code, with a search for lower electronic states (95 atoms): 2,441 s on 16 vCPUs (Intel Xeon).", "r²SCAN+rVV10 single points in our DFT code, with a search for lower electronic states and Berry phases (95 atoms): 2,152 s on 8 vCPUs (Intel Xeon).", "PBEsol single points in our DFT code, with a search for lower electronic states and Berry phases (95 atoms): 1,319 s on 8 vCPUs (AMD EPYC).", "LDA single points in our DFT code, with a search for lower electronic states and Berry phases (95 atoms): 1,138 s on 8 vCPUs (Intel Xeon).", "HSE06 single points in our DFT code, with a search for lower electronic states (95 atoms): 15 s on one H100."]}